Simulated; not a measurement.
{"formula": "NaCaFeAmO6", "space_group": "F-43m", "property": "relaxed structure and formation energy", "method": {"name": "r²SCAN+U (U = 2.5 eV on Fe)", "program": "dft", "known_error": "On oxides and halides with a U in our tests, it missed measured formation enthalpies by 0.03 eV per atom and volumes by 1% on average."}, "notes": ["DFT took every step of the relaxation. No distortion of lower symmetry was looked for, except any that an order of spins or orbitals brings, so the crystal may be unstable against one.", "The values with spin–orbit coupling rest on a further run, with no atom moved and the spins started along c. All the others leave it out. With Pa to Cm we haven't tested the coupling's effect on the formation energy against measurement, and it can differ much between functionals and between programs.", "The hull is built from a list of measured and predicted phases of these elements, in the same method. Most of those were relaxed by a learned potential and then loosely by DFT, which in a few left the potential's cell as it was.", "The energies of the metals with a U, and of O₂, F₂ and Cl₂, each have a shift that is fitted to measured formation enthalpies.", "The density takes Am's mass number as 243.", "Our list of phases has no other structure of this formula, so none was compared.", "Nearly all the compounds of Am from which the hull is built are copies of like elements' compounds, so a missing competing phase is likelier than usual.", "A partly filled 5f shell has several states in r²SCAN, and a calculation can end in one that is up to 0.1 eV per atom above the lowest, with another gap and another ranking of the magnetic orders. In our tests against measurement, r²SCAN bound trivalent americium too weakly, by about 0.8 eV for each Am atom, and tetravalent by 0.4. So it can make americium divalent where it really isn't.", "The moments on americium are the spins alone, without the orbital moment. In trivalent americium, the usual kind, the orbital moment cancels the spin, so americium may really have no moment.", "Americium has no stable isotope, so this crystal is radioactive.", "r²SCAN+U can choose the wrong magnetic order, or give one to a crystal that really has none."], "caution": "Some of these results are doubtful; see the notes after them.", "values": {"formation_energy_eV_per_atom": -2.232, "energy_above_hull_meV_per_atom": 136, "band_gap_eV": 0.35, "gap_is_direct": false, "least_direct_gap_eV": 0.53, "density_g_per_cm3": 5.94, "volume_Å3_per_atom": 12.8, "magnetic_order": "ferromagnetic", "kind_of_order_is_decided_in_this_method": true, "net_moment_μB_per_formula_unit": 8.0, "formation_energy_with_spin_orbit_eV_per_atom": -2.308, "band_gap_with_spin_orbit_eV": 0.29, "dimensions_of_bonding": 3, "is_polar": false, "nearest_neighbours_Å": {"Fe–O": 1.95, "Am–O": 2.05, "Ca–O": 2.83, "Na–O": 2.83}, "neighbours": {"Na": "12 O at 2.83 Å [NaO₁₂ cuboctahedron]", "Ca": "12 O at 2.83 Å [CaO₁₂ cuboctahedron]", "Fe": "6 O at 1.95 Å [FeO₆ octahedron]", "Am": "6 O at 2.05 Å [AmO₆ octahedron]", "O": "1 Fe at 1.95 Å, 1 Am at 2.05 Å, 2 Na at 2.83 Å and 2 Ca at 2.83 Å"}, "shortest_distances_of_other_pairs_Å": {"Na–Fe": 3.46, "Na–Am": 3.46, "Ca–Fe": 3.46, "Ca–Am": 3.46, "Na–Ca": 4.0, "Fe–Am": 4.0}, "lowest_mixture_of_other_formulas": [{"formula": "CaFeO3", "space_group": "Pnma", "share_of_atoms": 0.5, "formation_energy_eV_per_atom": -2.231, "structure_is_from": "the Materials Project"}, {"formula": "Na2AmO4", "space_group": "Pbam", "share_of_atoms": 0.35, "formation_energy_eV_per_atom": -2.212, "structure_is_by_analogy": true}, {"formula": "AmO2", "space_group": "Fm-3m", "share_of_atoms": 0.15, "formation_energy_eV_per_atom": -3.191}], "energy_above_that_mixture_meV_per_atom": 136}, "structure": {"cell": {"a": 8}, "sites": [["Na", "4a", 0, 0, 0], ["Ca", "4b", 0.5, 0.5, 0.5], ["Fe", "4c", 0.25, 0.25, 0.25], ["Am", "4d", 0.75, 0.75, 0.75], ["O", "24g", 0.0061, 0.25, 0.25]], "relaxed_in": "r²SCAN+U (U = 2.5 eV on Fe)", "before_relaxation": {"source": "a guess, made by putting other elements into another crystal's structure, with its cell estimated from like compounds, by learned potentials and a fit to DFT's volumes", "space_group": "F-43m", "cell": {"a": 8.073}, "sites": [["Na", "4a", 0, 0, 0], ["Ca", "4b", 0.5, 0.5, 0.5], ["Fe", "4c", 0.25, 0.25, 0.25], ["Am", "4d", 0.75, 0.75, 0.75], ["O", "24g", 0.0235, 0.25, 0.25]]}}, "notes_on_the_results": {"notes": ["Through its 12 O, Na shares faces with 6 Ca, 4 Fe and 4 Am, and corners with 12 Na. Through its 12 O, Ca shares faces with 6 Na, 4 Fe and 4 Am, and corners with 12 Ca. Through its 6 O, Fe shares faces with 4 Na and 4 Ca, and corners with 6 Am. Through its 6 O, Am shares faces with 4 Na and 4 Ca, and corners with 6 Fe.", "The formation energy is relative to bcc Na, fcc Ca, Fe's fitted energy, distorted double hcp Am (antiferromagnetic in r²SCAN, unlike the real metal) and O₂'s fitted energy.", "The relaxed crystal is itself among the listed phases, one built by analogy with a form of NaCaEuFeO₆.", "A distortion to a lower symmetry strains the crystal by up to 0.7% and shifts atoms by up to 0.04 Å, which is averaged out in the structure that is given. Before that averaging, Am has 6 O (4 at 2.02 and 2 at 2.11 Å); Fe has 6 O (2 at 1.92 and 4 at 1.96 Å).", "Occupations of the d shells' natural orbitals, out of 1 for each spin, with U = 2.5 eV on Fe: Fe, majority 1.00, 0.99 × 2, 0.95, 0.94 and minority 0.30, 0.27, 0.11 × 2, 0.10.", "The electrons with a U may settle in several states, and this is the lowest that a search found in this cell.", "The band gap is indirect, from a point near k = (0.41, 0.41, 0) to X. Both edges of the gap belong to the majority spin. The least direct gap within one spin lies at W. r²SCAN puts the filled 5f levels of americium too high and the empty ones too low, so the real gap may be much wider than r²SCAN's, as it was by 1.5 to 2 eV in our tests of three dioxides. Here k is in the reciprocal axes of the conventional cell.", "Spin–orbit coupling changes the gap by at most a third, and on average narrows the direct gaps by under a third of the least one, so the bands are taken not to be inverted by it.", "A run with spin–orbit coupling can settle in several states, so it was started both afresh and from the saved density of a run without the coupling. The start from the density gives the values with the coupling, since it ended 40 meV per Am atom below the fresh start, which had a gap of 0.19 eV. These starts can't rule out a still lower state. Each run that read the density was on the DFT code, and its time includes a repeat of the run that saved it."]}, "run_times": {"relaxation_and_ground_state": ["r²SCAN+U single point, 37 runs (spin-polarised): from 11 s (10 atoms, 4×4×4 k-mesh) to 47 s (20 atoms, 108 k-points, light settings) on 4 vCPUs, summing to 15 min.", "r²SCAN+U single point, 20 runs (spin-polarised): from 11 s (10 atoms, 5×5×5 k-mesh, light settings) to 86 s (40 atoms, 64 k-points, light settings) on 16 vCPUs, summing to 9.5 min.", "r²SCAN+U search for the lowest filling of the orbitals, 3 runs (10 atoms, 3×3×3 k-mesh, spin-polarised, light settings): 10 to 64 s each on 4 vCPUs (AMD EPYC), summing to 2.2 min.", "r²SCAN+U relaxation, 5 runs (spin-polarised): from 54 s (10 atoms, 7×7×7 k-mesh, 8 steps) to 2.3 min (40 atoms, 36 k-points, 7 steps) on 16 vCPUs (AMD EPYC), summing to 8.1 min.", "r²SCAN+U relaxation (10 atoms, 5×5×5 k-mesh, spin-polarised, 9 steps): 2.5 min on 4 vCPUs (AMD EPYC).", "r²SCAN+U single point with band energies (10 atoms, 7×7×7 k-mesh, bands at 109 k-points, spin-polarised): 24 s on 16 vCPUs (AMD EPYC).", "r²SCAN+U single point with band energies, 3 runs (10 atoms, spin-polarised): from 42 s (5×5×5 k-mesh, bands at 18 k-points) to 68 s (7×7×7 k-mesh, bands at 27 k-points) on 4 vCPUs (AMD EPYC), summing to 2.9 min.", "r²SCAN+U+SOC single point with band energies, 2 runs (10 atoms, 5×5×5 k-mesh): 60 s (bands at 18 k-points) and 2.2 min (with a search for the band edges over many further k-points) on 16 vCPUs (AMD EPYC).", "r²SCAN+U+SOC single point with band energies, 2 runs (10 atoms, 5×5×5 k-mesh): 3.2 min (bands at 18 k-points) and 18 min (with a search for the band edges over many further k-points) on 4 vCPUs (Intel Xeon).", "Together these used 8.6 vCPU-hours."]}}